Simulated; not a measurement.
{"formula": "K2Na4Ge2O7", "space_group": "P2_1", "property": "relaxed structure and formation energy", "method": {"name": "r²SCAN", "program": "dft", "known_error": "On oxides and halides in our tests, it missed measured formation enthalpies by 0.07 eV per atom and volumes by 1% on average. Its competing phases and elements may have used any of our builds. Put on one zero, their energies agreed within 0.13 meV per atom in nine of ten, but about one magnetic run in fifty ended in another state."}, "notes": ["A learned potential took the relaxation's first steps, and DFT finished it. No distortion of lower symmetry was looked for, except any that an order of spins or orbitals brings, so the crystal may be unstable against one.", "The hull is built from a list of measured and predicted phases of these elements, in the same method. Most of those were relaxed by a learned potential and then loosely by DFT, which in a few left the potential's cell as it was.", "A label such as K1 counts that element's sites, in the structure's order.", "The formation energy is relative to bcc K, bcc Na, diamond Ge and O₂ molecules.", "Our list of phases has no other structure of this formula, so none was compared.", "The gap in r²SCAN is typically 20 to 30% too narrow, by our tests."], "structure": {"cell": {"a": 5.981, "b": 29.154, "c": 5.982, "beta": 119.65}, "sites": [["K", "2a", 0.0188, 0, 0.2967], ["K", "2a", 0.1107, 0.3045, 0.3561], ["K", "2a", 0.1927, 0.6036, 0.5686], ["K", "2a", 0.4558, 0.3034, 0.0557], ["Na", "2a", 0.1661, 0.4219, 0.1281], ["Na", "2a", 0.1842, 0.1, 0.108], ["Na", "2a", 0.1998, 0.695, 0.9042], ["Na", "2a", 0.2219, 0.2014, 0.7086], ["Na", "2a", 0.2573, 0.9158, 0.7248], ["Na", "2a", 0.342, 0.5197, 0.3295], ["Na", "2a", 0.3617, 0.417, 0.7278], ["Na", "2a", 0.4052, 0.1949, 0.2995], ["Ge", "2a", 0.1864, 0.7546, 0.2968], ["Ge", "2a", 0.2365, 0.8661, 0.2995], ["Ge", "2a", 0.3219, 0.0091, 0.9367], ["Ge", "2a", 0.4513, 0.1104, 0.7669], ["O", "2a", 0.016, 0.9058, 0.2967], ["O", "2a", 0.0274, 0.9801, 0.7806], ["O", "2a", 0.0765, 0.2356, 0.9919], ["O", "2a", 0.1041, 0.8128, 0.3326], ["O", "2a", 0.1961, 0.7276, 0.5638], ["O", "2a", 0.2396, 0.5929, 0.1497], ["O", "2a", 0.2547, 0.8679, 0.0169], ["O", "2a", 0.2647, 0.0582, 0.7239], ["O", "2a", 0.2688, 0.139, 0.4732], ["O", "2a", 0.4177, 0.031, 0.2413], ["O", "2a", 0.446, 0.4733, 0.0712], ["O", "2a", 0.4503, 0.1445, 0.0087], ["O", "2a", 0.4592, 0.3748, 0.4302], ["O", "2a", 0.4749, 0.7495, 0.2927]], "relaxed_in": "r²SCAN", "before_relaxation": {"source": "a calculated one from the Materials Project", "space_group": "P2_1", "cell": {"a": 6.068, "b": 29.606, "c": 6.095, "beta": 119.71}, "sites": [["K", "2a", 0.0204, 0, 0.3001], ["K", "2a", 0.1146, 0.3055, 0.3525], ["K", "2a", 0.1929, 0.6063, 0.5615], ["K", "2a", 0.4479, 0.3056, 0.0366], ["Na", "2a", 0.1611, 0.4214, 0.1141], ["Na", "2a", 0.1829, 0.099, 0.1098], ["Na", "2a", 0.2084, 0.6969, 0.9077], ["Na", "2a", 0.2225, 0.201, 0.7078], ["Na", "2a", 0.2614, 0.9151, 0.7367], ["Na", "2a", 0.3384, 0.5193, 0.3304], ["Na", "2a", 0.358, 0.4196, 0.7071], ["Na", "2a", 0.3986, 0.1947, 0.2964], ["Ge", "2a", 0.1895, 0.7542, 0.2996], ["Ge", "2a", 0.2379, 0.8657, 0.312], ["Ge", "2a", 0.3205, 0.0087, 0.9364], ["Ge", "2a", 0.4512, 0.1097, 0.7686], ["O", "2a", 0.0131, 0.9044, 0.3084], ["O", "2a", 0.0281, 0.979, 0.7792], ["O", "2a", 0.0743, 0.2372, 0.9923], ["O", "2a", 0.1139, 0.8118, 0.3525], ["O", "2a", 0.1974, 0.7247, 0.557], ["O", "2a", 0.242, 0.5918, 0.1499], ["O", "2a", 0.2531, 0.8679, 0.0299], ["O", "2a", 0.2581, 0.0581, 0.7247], ["O", "2a", 0.2719, 0.1382, 0.4757], ["O", "2a", 0.4128, 0.0296, 0.2399], ["O", "2a", 0.444, 0.4737, 0.0687], ["O", "2a", 0.4492, 0.1442, 0.0073], ["O", "2a", 0.4587, 0.3754, 0.4202], ["O", "2a", 0.476, 0.7497, 0.2922]]}}, "values": {"formation_energy_eV_per_atom": -1.895, "energy_above_hull_meV_per_atom": 2, "cohesive_energy_eV_per_atom": 4.14, "band_gap_eV": 3.8, "gap_is_direct": false, "least_direct_gap_eV": 3.84, "density_g_per_cm3": 3.13, "volume_Å3_per_atom": 15.11, "magnetic_order": "none", "dimensions_of_bonding": 3, "is_polar": true, "nearest_neighbours_Å": {"Ge–O": 1.74, "Na–O": 2.21, "K–O": 2.65}, "neighbours": {"K1": "9 O (6 at 2.67 to 3.17 and 3 at 3.56 to 3.63 Å), 6 Na at 3.17 to 3.44 Å, 2 Ge at 3.34 and 3.44 Å and 1 K at 3.52 Å [1 more O at 4.27 Å]", "K2": "6 O at 2.75 to 3.08 Å [1 more O at 3.67 Å]", "K3": "6 O (5 at 2.65 to 2.93 and 1 at 3.36 Å), 4 Na at 3.18 to 3.41 Å and 1 Ge at 3.35 Å [1 more O at 3.51 Å]", "K4": "7 O at 2.73 to 3.30 Å [2 more O at 3.93 to 4.03 Å]", "Na1, Na6 and Na8": "5 O (4 at 2.25 to 2.39 and 1 at 2.69 to 2.76 Å)", "Na2": "5 O (4 at 2.23 to 2.35 and 1 at 2.84 Å) [distorted NaO₅ trigonal bipyramid]", "Na3": "5 O (4 at 2.24 to 2.62 and 1 at 3.06 Å), 1 Ge at 2.95 Å and 3 Na (1 at 3.07, 1 at 3.15 and 1 at 3.20 Å) [1 more O at 3.28 Å]", "Na4 and Na5": "5 O at 2.24 to 2.59 Å", "Na7": "4 O at 2.21 to 2.49 Å [NaO₄, with angles of 71 to 155°]", "Ge1, Ge2, Ge3 and Ge4": "4 O at 1.74 to 1.83 Å [GeO₄ tetrahedron, angles 102 to 118°]", "O1": "1 Ge at 1.75 Å, 3 Na (1 at 2.21, 1 at 2.25 and 1 at 2.26 Å) and 1 K at 2.75 Å", "O2, O3, O5 and O13": "1 Ge at 1.75 to 1.76 Å, 3 Na at 2.24 to 2.59 Å and 2 K at 2.80 to 3.17 Å", "O4": "2 Ge at 1.80 and 1.81 Å (130° apart) and 3 K (1 at 2.75, 1 at 3.00 and 1 at 3.30 Å)", "O6": "1 Ge at 1.74 Å, 2 Na at 2.23 and 2.33 Å and 3 K (1 at 2.67, 1 at 3.36 and 1 at 3.57 Å)", "O7": "1 Ge at 1.75 Å, 3 Na (1 at 2.24, 1 at 2.49 and 1 at 2.72 Å) and 2 K at 2.73 and 2.89 Å", "O8": "2 Ge at 1.83 Å (131° apart), 2 K at 2.75 and 2.80 Å and 2 Na at 2.76 and 2.84 Å", "O9": "1 Ge at 1.75 Å, 4 Na (2 at 2.29, 1 at 2.40 and 1 at 3.06 Å) and 1 K at 2.84 Å", "O10": "1 Ge at 1.74 Å, 2 Na at 2.26 and 2.35 Å and 3 K (1 at 2.72, 1 at 2.93 and 1 at 3.56 Å)", "O11 and O12": "1 Ge at 1.76 Å, 4 Na at 2.30 to 2.48 Å and 1 K at 2.65 to 2.67 Å", "O14": "1 Ge at 1.74 Å, 3 Na (1 at 2.30, 1 at 2.62 and 1 at 2.69 Å) and 2 K at 2.80 and 2.83 Å"}, "shortest_distances_of_other_pairs_Å": {"Na–Ge": 2.88, "Na–Na": 2.92, "Ge–Ge": 3.26, "K–K": 3.34}, "lowest_mixture_of_other_formulas": [{"formula": "Na4GeO4", "space_group": "P-1", "share_of_atoms": 0.6, "formation_energy_eV_per_atom": -1.874, "structure_is_from": "the Materials Project"}, {"formula": "K2GeO3", "space_group": "Cmce", "share_of_atoms": 0.4, "formation_energy_eV_per_atom": -1.932, "structure_is_by_analogy": true}], "energy_above_that_mixture_meV_per_atom": 2}, "notes_on_the_results": {"notes": ["Through its 4 to 5 O, each Na shares edges with 1 to 5 Na and 1 to 2 Ge, and corners with 2 to 7 Na (Na–O–Na 83 to 159°) and 1 to 3 Ge. Through their 4 O, Ge1 and Ge2 each share edges with 3 Na, and corners with 3 Na and 1 Ge (Ge–O–Ge 130°). Through its 4 O, Ge3 shares edges with 3 Na, and corners with 5 Na and 1 Ge (Ge–O–Ge 131°). Through its 4 O, Ge4 shares edges with 3 Na, and corners with 6 Na and 1 Ge (Ge–O–Ge 131°). That count leaves out K.", "The relaxed crystal is itself among the listed phases, one from the Materials Project, and the Materials Project or the COD lists a sample in its space group.", "No moments survive from a start with parallel spins.", "The band gap is indirect, from a point near k = (0.27, 0, 0.26) to Γ. The least direct gap lies at Γ. Here k is in the reciprocal axes of the conventional cell."]}, "run_times": {"relaxation_and_ground_state": ["The learned potential PET-MAD, first guess at the structure, which DFT may not use (60 atoms): 26 s on 4 vCPUs (AMD EPYC).", "r²SCAN single point (60 atoms, 16 k-points, spin-polarised): 33 s on 16 vCPUs (AMD EPYC).", "r²SCAN single point (60 atoms, 48 k-points): 7.0 min on 4 vCPUs (Intel Xeon Platinum 8124M).", "r²SCAN relaxation (60 atoms, 16 k-points, 6 steps): 1.9 min on 16 vCPUs (Intel Xeon).", "r²SCAN single point with band energies (60 atoms, 16 k-points, bands at 53 k-points): 5 s on one H100 GPU.", "r²SCAN single point with band energies (60 atoms, 16 k-points, bands at 20 k-points): 47 s on 16 vCPUs (AMD EPYC).", "Together these used 81 vCPU-minutes and 5 s of an H100."]}}